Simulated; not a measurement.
{"formula": "LaNiP", "space_group": "I4_1md", "property": "relaxed structure and formation energy", "method": {"name": "r²SCAN", "program": "dft", "known_error": "On compounds other than oxides and halides in our tests, it missed measured formation enthalpies by 0.06 eV per atom and volumes by 1.6% on average. Its competing phases and elements may have used any of our builds. Put on one zero, their energies agreed within 0.13 meV per atom in nine of ten, but about one magnetic run in fifty ended in another state."}, "notes": ["A learned potential took the relaxation's first steps, and DFT finished it. No distortion of lower symmetry was looked for, except any that an order of spins or orbitals brings, so the crystal may be unstable against one.", "The hull is built from a list of measured and predicted phases of these elements, in the same method. Most of those were relaxed by a learned potential and then loosely by DFT, which in a few left the potential's cell as it was.", "In our tests the cohesive energies of 22 transition metals missed by 0.4 eV per atom on average, and a compound carries its elements' errors in proportion.", "The states at the Fermi level are averaged over about 0.1 eV.", "The formation energy is relative to double hcp La, ferromagnetic fcc Ni and black P (measured enthalpies usually start from red P or else from white P, which lies higher)."], "structure": {"cell": {"a": 4.064, "c": 13.86}, "sites": [["La", "4a", 0, 0, 0], ["Ni", "4a", 0, 0, 0.412], ["P", "4a", 0, 0, 0.5818]], "relaxed_in": "r²SCAN", "before_relaxation": {"source": "a calculated one from the Alexandria database", "space_group": "I4_1md", "cell": {"a": 4.065, "c": 13.914}, "sites": [["La", "4a", 0, 0, 0], ["Ni", "4a", 0, 0, 0.4127], ["P", "4a", 0, 0, 0.5821]]}}, "values": {"formation_energy_eV_per_atom": -1.266, "energy_above_hull_meV_per_atom": 11, "cohesive_energy_eV_per_atom": 5.26, "band_gap_eV": 0.0, "states_at_fermi_level_per_eV_per_atom": 0.48, "unenhanced_sommerfeld_coefficient_mJ_per_K2_per_mol_of_atoms": 1.12, "density_g_per_cm3": 6.63, "volume_Å3_per_atom": 19.07, "magnetic_order": "none", "dimensions_of_bonding": 3, "is_polar": true, "nearest_neighbours_Å": {"Ni–P": 2.32, "La–Ni": 3.03}, "neighbours": {"La": "6 Ni (2 at 3.03 and 4 at 3.12 Å), 6 P at 3.09 Å and 8 La (4 at 4.02 and 4 at 4.06 Å) [LaP₆ trigonal prism]", "Ni": "3 P (2 at 2.32 and 1 at 2.35 Å) and 6 La (2 at 3.03 and 4 at 3.12 Å) [NiP₃ trigonal plane]", "P": "3 Ni (2 at 2.32 and 1 at 2.35 Å) and 6 La at 3.09 Å"}, "lowest_mixture_of_other_formulas": [{"formula": "La2NiP2", "space_group": "P6_3/mmc", "share_of_atoms": 0.833, "formation_energy_eV_per_atom": -1.465, "structure_is_from": "Alexandria"}, {"formula": "Ni", "share_of_atoms": 0.167}], "energy_above_that_mixture_meV_per_atom": -45}, "notes_on_the_results": {"notes": ["Through its 6 P, La shares faces with 2 La, edges with 6 La and 6 Ni, and corners with 12 La (La–P–La 135 to 137°) and 6 Ni. Through its 3 P, Ni shares edges with 6 La, and corners with 6 La and 6 Ni (Ni–P–Ni 119 to 123°).", "The crystal lies 11 meV per atom above another structure of this formula, in space group P6_3/mmc. That structure has a formation energy of −1.277 eV per atom and 19.2 Å³ per atom, and is listed with 6 atoms in its primitive cell. On its own mesh of k-points, that structure's gap is zero in r²SCAN.", "No lower state came from starting with parallel or opposed spins."]}, "run_times": {"relaxation_and_ground_state": ["The learned potential PET-OMat, first guess at the structure, which DFT may not use (6 atoms): 9 s on 4 vCPUs (AMD EPYC).", "r²SCAN single point, 7 runs (6 atoms): from 10 s (288 k-points, light settings) to 21 s (288 k-points, spin-polarised, light settings) on 4 vCPUs, summing to 1.9 min.", "r²SCAN single point, 2 runs (spin-polarised, light settings): 13 s (12 atoms, 144 k-points) and 21 s (24 atoms, 72 k-points) on 16 vCPUs (AMD EPYC).", "r²SCAN relaxation (6 atoms, 400 k-points, 5 steps): 16 s on 4 vCPUs (AMD EPYC).", "r²SCAN single point with band energies (6 atoms, 400 k-points, bands at 172 k-points): 27 s on 4 vCPUs (Intel Xeon).", "Together these used 20 vCPU-minutes."]}}